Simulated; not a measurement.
{"material": "Ag(001) on Ta-ended TaN(10−11) (tungsten carbide structure)", "family": "metal films on conducting carbides and nitrides", "design": {"metal": "Ag(001)", "substrate": "theta-TaN(10-11):Ta"}, "interface": "Ag(001) on Ta-ended TaN(10−11) (tungsten carbide structure)", "metal_structure": "fcc", "model": "A clean film on a clean face, at 0 K. It is strained to a common cell with at least six of its atoms to a layer, and never to a smaller one or a multiple of that, even where the two lattices match, so it usually meets the face at many different sites. The work of adhesion is the work to part them, or twice the metal's surface energy if that is less. The contact angle follows from it by the Young–Dupré equation.", "method": "r²SCAN+rVV10 with PAW at 450 eV, in the DFT code. The learned potential PET-MAD searched for the face's reconstruction and the film's placing, and DFT relaxed the lowest that it found, with the ceramic's lower half held and the film's outer layers rigid. There is no dipole correction. Each material's crystal and surface energy, and an insulator's band edges, were calculated once beforehand, and aren't among this design's timed runs.", "check_against_measurements": {"summary": "The work of adhesion was compared with published wetting, mostly read at second hand (Samsonov 1980, Xiao 1996, Nicholas 1998, Frage 2002, and others). Nearly all is of liquid drops, whose works were divided by 0.78, the median ratio of the liquids' measured tensions to the calculated surface energies. Only six pairs on these crystals were scored, too few for a verdict. Changes between Ag, Cu, Co and Ni on TiN were 0.89 J/m² off, against 1.68 for predicting none. The one change of substrate was 2.7 J/m² off, against a single doubtful angle for Co on ZrN, so the least change is supported only for a change of metal. On TiN and TiC, Ag, Cu, Co and Sn came out 0.5 to 1.2 J/m² too high. Pairs that reacted in the laboratory or were disputed were left out, though some are allowed here, such as Co on TiC. The angle was not scored, and the height is unchecked. Those six are all on the rock salt structure. Two that were found later, Cu on Mo₂C and Ag on Ti₂SnC, were missed by 0.1 and 0.2 J/m². The second was calculated to wet fully, so its value is just twice silver's surface energy. The other structures are unchecked, as are films of Sb, Bi and compounds.", "properties": {"work of adhesion": {"bar": "missed, with an error in a change of 1.30 J/m² where at most 0.45 was allowed, on 4 independent changes where 8 were needed", "least_change_taken_as_resolved": "1.5 J/m²"}}}, "warnings": ["This face's ending names its highest atoms, or an ionic crystal's highest cation, which needn't make up its whole outer plane."], "work_of_adhesion_J_per_m2": 2.59, "work_to_part_J_per_m2": 2.86, "work_to_part_before_sides_relax_J_per_m2": 3.09, "work_to_part_by_PET_MAD_J_per_m2": 2.12, "given_back_as_sides_relax_J_per_m2": {"film": 0.18, "ceramic": 0.06}, "contact_angle_degrees": 0, "metal_surface_energy_J_per_m2": 1.29, "ceramic_surface_energy_mean_of_both_faces_J_per_m2": 3.71, "first_layer_above_highest_ceramic_atom_angstrom": 2.34, "first_layer_to_nearest_ceramic_atom": {"Ag–N": {"least_angstrom": 2.76, "mean_angstrom": 3.16, "film_atoms": 12, "film_atoms_near_the_least": 5, "near_means_within_angstrom": 0.35}, "Ag–Ta": {"least_angstrom": 2.7, "mean_angstrom": 2.86, "film_atoms": 12, "film_atoms_near_the_least": 12, "near_means_within_angstrom": 0.35}}, "in_the_top_angstrom_of_a_cell_of_the_bare_face": "1 Ta and 1 N", "area_angstrom2": 101.2, "film_principal_strains": [0.0248, -0.009], "angle_as_laid_between_film_shortest_in_plane_bond_and_face_shortest_repeat_degrees": 41.1, "k_mesh": [5, 2, 1], "crystals": ["TaN is indexed in P-6m2, with a = 2.930 Å, c = 2.880 Å, as DFT relaxed it. It started from the Crystallography Open Database's entry 1538016, which PET-MAD relaxed first."], "structure_relaxed_by_PET_MAD": {"cell_angstrom": [[2.019, -5.474, 0.0], [15.459, 8.212, 0.0], [0.0, 0.0, 27.554]], "elements": ["N", "N", "N", "N", "N", "N", "N", "N", "N", "Ta", "Ta", "Ta", "Ta", "Ta", "Ta", "Ta", "Ta", "Ta", "N", "N", "N", "N", "N", "N", "N", "N", "N", "Ta", "Ta", "Ta", "Ta", "Ta", "Ta", "Ta", "Ta", "Ta", "N", "N", "N", "N", "N", "N", "N", "N", "N", "Ta", "Ta", "Ta", "Ta", "Ta", "Ta", "Ta", "Ta", "Ta", "N", "N", "N", "N", "N", "N", "N", "N", "N", "Ta", "Ta", "Ta", "Ta", "Ta", "Ta", "Ta", "Ta", "Ta", "N", "N", "N", "N", "N", "N", "N", "N", "N", "Ta", "Ta", "Ta", "Ta", "Ta", "Ta", "Ta", "Ta", "Ta", "Ag", "Ag", "Ag", "Ag", "Ag", "Ag", "Ag", "Ag", "Ag", "Ag", "Ag", "Ag", "Ag", "Ag", "Ag", "Ag", "Ag", "Ag", "Ag", "Ag", "Ag", "Ag", "Ag", "Ag", "Ag", "Ag", "Ag", "Ag", "Ag", "Ag", "Ag", "Ag", "Ag", "Ag", "Ag", "Ag", "Ag", "Ag", "Ag", "Ag", "Ag", "Ag", "Ag", "Ag", "Ag", "Ag", "Ag", "Ag"], "positions_angstrom": [[0.96, -0.37, 5.5], [6.113, 2.368, 5.5], [4.024, -3.107, 5.5], [15.374, 5.105, 5.5], [11.266, 5.105, 5.5], [9.176, -0.37, 5.5], [5.068, -0.37, 5.5], [14.33, 2.368, 5.5], [10.221, 2.368, 5.5], [3.196, -1.223, 5.764], [8.35, 1.514, 5.764], [4.241, 1.514, 5.764], [2.152, -3.96, 5.764], [13.503, 4.251, 5.764], [9.394, 4.251, 5.764], [7.305, -1.223, 5.764], [14.547, 6.988, 5.764], [12.458, 1.514, 5.764], [2.121, -2.38, 7.324], [7.274, 0.358, 7.324], [3.166, 0.358, 7.324], [16.535, 3.095, 7.324], [12.427, 3.095, 7.324], [8.319, 3.095, 7.324], [6.229, -2.38, 7.324], [13.472, 5.832, 7.324], [11.382, 0.358, 7.324], [1.105, -0.423, 7.636], [6.258, 2.314, 7.636], [4.169, -3.16, 7.636], [15.519, 5.051, 7.636], [11.411, 5.051, 7.636], [9.322, -0.423, 7.636], [5.213, -0.423, 7.636], [14.475, 2.314, 7.636], [10.366, 2.314, 7.636], [15.565, 6.603, 9.235], [5.259, 1.129, 9.235], [3.169, -4.346, 9.235], [14.52, 3.866, 9.235], [10.412, 3.866, 9.235], [8.322, -1.608, 9.235], [4.214, -1.608, 9.235], [13.475, 1.129, 9.235], [9.367, 1.129, 9.235], [2.165, -2.396, 9.549], [7.319, 0.345, 9.545], [3.211, 0.342, 9.544], [16.583, 3.078, 9.549], [12.471, 3.08, 9.553], [8.367, 3.081, 9.549], [6.275, -2.394, 9.542], [13.518, 5.818, 9.551], [11.43, 0.342, 9.552], [2.217, -0.851, 11.157], [7.365, 1.89, 11.143], [5.281, -3.585, 11.139], [16.634, 4.628, 11.151], [12.521, 4.625, 11.164], [10.436, -0.843, 11.147], [6.319, -0.844, 11.146], [15.588, 1.889, 11.147], [11.478, 1.892, 11.168], [15.615, 6.585, 11.489], [5.3, 1.111, 11.466], [3.223, -4.371, 11.473], [14.566, 3.851, 11.468], [10.465, 3.847, 11.492], [8.359, -1.623, 11.461], [4.264, -1.631, 11.462], [13.52, 1.107, 11.481], [9.413, 1.113, 11.475], [0.249, -0.086, 12.991], [5.375, 2.659, 12.954], [3.317, -2.84, 12.954], [14.656, 5.382, 12.979], [10.549, 5.386, 12.987], [8.439, -0.09, 12.947], [4.341, -0.091, 12.946], [13.614, 2.648, 12.968], [9.494, 2.641, 12.986], [2.301, -0.874, 13.384], [7.395, 1.893, 13.358], [5.313, -3.587, 13.38], [16.678, 4.597, 13.369], [12.597, 4.627, 13.405], [10.444, -0.881, 13.365], [6.35, -0.845, 13.382], [15.6, 1.907, 13.382], [11.509, 1.856, 13.414], [13.188, 0.598, 15.715], [15.866, 1.304, 16.012], [18.27, 2.875, 15.689], [21.126, 3.239, 15.84], [24.03, 3.576, 15.767], [26.522, 5.449, 15.772], [13.975, -2.184, 15.852], [16.983, -1.444, 15.705], [19.449, 0.218, 15.825], [20.589, 6.195, 15.774], [23.669, 6.482, 15.591], [25.841, 8.401, 15.859], [11.165, 1.656, 18.012], [13.936, 2.387, 17.908], [16.671, 3.417, 17.937], [19.399, 4.405, 17.85], [22.255, 5.107, 17.836], [24.94, 6.106, 18.003], [12.159, -1.097, 17.888], [14.948, -0.417, 17.941], [17.696, 0.654, 17.978], [20.416, 1.621, 18.0], [23.172, 2.353, 18.032], [25.905, 3.351, 17.899], [13.063, 0.639, 20.017], [15.808, 1.552, 20.017], [18.553, 2.464, 20.017], [21.297, 3.376, 20.017], [24.042, 4.289, 20.017], [26.787, 5.201, 20.017], [14.073, -2.098, 20.017], [16.817, -1.186, 20.017], [19.562, -0.273, 20.017], [20.288, 6.114, 20.017], [23.033, 7.026, 20.017], [25.777, 7.938, 20.017], [11.186, 1.552, 22.054], [13.931, 2.464, 22.054], [16.675, 3.376, 22.054], [19.42, 4.289, 22.054], [22.165, 5.201, 22.054], [24.91, 6.114, 22.054], [12.195, -1.186, 22.054], [14.94, -0.273, 22.054], [17.685, 0.639, 22.054], [20.43, 1.552, 22.054], [23.174, 2.464, 22.054], [25.919, 3.376, 22.054]]}, "structure_relaxed_by_DFT": {"cell_angstrom": [[2.019, -5.474, 0.0], [15.459, 8.212, 0.0], [0.0, 0.0, 27.554]], "elements": ["N", "N", "N", "N", "N", "N", "N", "N", "N", "Ta", "Ta", "Ta", "Ta", "Ta", "Ta", "Ta", "Ta", "Ta", "N", "N", "N", "N", "N", "N", "N", "N", "N", "Ta", "Ta", "Ta", "Ta", "Ta", "Ta", "Ta", "Ta", "Ta", "N", "N", "N", "N", "N", "N", "N", "N", "N", "Ta", "Ta", "Ta", "Ta", "Ta", "Ta", "Ta", "Ta", "Ta", "N", "N", "N", "N", "N", "N", "N", "N", "N", "Ta", "Ta", "Ta", "Ta", "Ta", "Ta", "Ta", "Ta", "Ta", "N", "N", "N", "N", "N", "N", "N", "N", "N", "Ta", "Ta", "Ta", "Ta", "Ta", "Ta", "Ta", "Ta", "Ta", "Ag", "Ag", "Ag", "Ag", "Ag", "Ag", "Ag", "Ag", "Ag", "Ag", "Ag", "Ag", "Ag", "Ag", "Ag", "Ag", "Ag", "Ag", "Ag", "Ag", "Ag", "Ag", "Ag", "Ag", "Ag", "Ag", "Ag", "Ag", "Ag", "Ag", "Ag", "Ag", "Ag", "Ag", "Ag", "Ag", "Ag", "Ag", "Ag", "Ag", "Ag", "Ag", "Ag", "Ag", "Ag", "Ag", "Ag", "Ag"], "positions_angstrom": [[0.96, -0.37, 5.5], [6.113, 2.368, 5.5], [4.024, -3.107, 5.5], [15.374, 5.105, 5.5], [11.266, 5.105, 5.5], [9.176, -0.37, 5.5], [5.068, -0.37, 5.5], [14.33, 2.368, 5.5], [10.221, 2.368, 5.5], [3.196, -1.223, 5.764], [8.35, 1.514, 5.764], [4.241, 1.514, 5.764], [2.152, -3.96, 5.764], [13.503, 4.251, 5.764], [9.394, 4.251, 5.764], [7.305, -1.223, 5.764], [14.547, 6.988, 5.764], [12.458, 1.514, 5.764], [2.121, -2.38, 7.324], [7.274, 0.358, 7.324], [3.166, 0.358, 7.324], [16.535, 3.095, 7.324], [12.427, 3.095, 7.324], [8.319, 3.095, 7.324], [6.229, -2.38, 7.324], [13.472, 5.832, 7.324], [11.382, 0.358, 7.324], [1.105, -0.423, 7.636], [6.258, 2.314, 7.636], [4.169, -3.16, 7.636], [15.519, 5.051, 7.636], [11.411, 5.051, 7.636], [9.322, -0.423, 7.636], [5.213, -0.423, 7.636], [14.475, 2.314, 7.636], [10.366, 2.314, 7.636], [15.565, 6.603, 9.235], [5.259, 1.129, 9.235], [3.169, -4.346, 9.235], [14.52, 3.866, 9.235], [10.412, 3.866, 9.235], [8.322, -1.608, 9.235], [4.214, -1.608, 9.235], [13.475, 1.129, 9.235], [9.367, 1.129, 9.235], [2.161, -2.393, 9.55], [7.314, 0.345, 9.546], [3.205, 0.344, 9.548], [16.577, 3.083, 9.549], [12.467, 3.081, 9.55], [8.361, 3.082, 9.548], [6.27, -2.393, 9.545], [13.512, 5.82, 9.549], [11.424, 0.343, 9.55], [2.212, -0.843, 11.158], [7.362, 1.897, 11.142], [5.276, -3.581, 11.144], [16.628, 4.636, 11.151], [12.515, 4.633, 11.156], [10.428, -0.844, 11.147], [6.319, -0.84, 11.143], [15.578, 1.898, 11.147], [11.475, 1.892, 11.159], [15.608, 6.594, 11.474], [5.299, 1.117, 11.455], [3.217, -4.36, 11.469], [14.555, 3.858, 11.452], [10.464, 3.85, 11.474], [8.355, -1.618, 11.451], [4.262, -1.625, 11.451], [13.514, 1.114, 11.461], [9.41, 1.113, 11.461], [0.214, -0.073, 12.959], [5.364, 2.661, 12.936], [3.308, -2.822, 12.938], [14.632, 5.4, 12.939], [10.532, 5.389, 12.951], [8.436, -0.084, 12.932], [4.332, -0.084, 12.928], [13.592, 2.658, 12.935], [9.483, 2.652, 12.945], [2.298, -0.874, 13.381], [7.391, 1.889, 13.356], [5.318, -3.571, 13.37], [16.645, 4.61, 13.368], [12.584, 4.632, 13.402], [10.445, -0.87, 13.35], [6.34, -0.84, 13.379], [15.582, 1.925, 13.361], [11.512, 1.86, 13.399], [13.224, 0.605, 15.676], [15.924, 1.176, 15.958], [18.273, 2.809, 15.649], [21.086, 3.223, 15.808], [23.98, 3.62, 15.748], [26.484, 5.51, 15.722], [13.98, -2.198, 15.837], [17.02, -1.565, 15.643], [19.503, 0.168, 15.816], [20.563, 6.192, 15.754], [23.677, 6.574, 15.556], [25.859, 8.5, 15.793], [11.185, 1.638, 17.973], [13.959, 2.381, 17.856], [16.677, 3.369, 17.871], [19.397, 4.361, 17.819], [22.24, 5.116, 17.779], [24.932, 6.106, 17.948], [12.154, -1.103, 17.828], [14.947, -0.427, 17.902], [17.715, 0.612, 17.937], [20.436, 1.589, 17.955], [23.172, 2.366, 17.97], [25.914, 3.362, 17.828], [13.068, 0.63, 19.908], [15.813, 1.543, 19.908], [18.557, 2.455, 19.908], [21.302, 3.368, 19.908], [24.047, 4.28, 19.908], [26.792, 5.192, 19.908], [14.077, -2.107, 19.908], [16.822, -1.195, 19.908], [19.567, -0.282, 19.908], [20.293, 6.105, 19.908], [23.037, 7.017, 19.908], [25.782, 7.93, 19.908], [11.191, 1.543, 21.946], [13.936, 2.455, 21.946], [16.68, 3.368, 21.946], [19.425, 4.28, 21.946], [22.17, 5.192, 21.946], [24.914, 6.105, 21.946], [12.2, -1.195, 21.946], [14.945, -0.282, 21.946], [17.69, 0.63, 21.946], [20.434, 1.543, 21.946], [23.179, 2.455, 21.946], [25.924, 3.368, 21.946]]}, "work_of_adhesion_is_capped": "The calculated work to part is larger than the metal's own work of cohesion, so the work of adhesion is the latter. The work to part is the interface's, and a margin of under about 0.1 J/m² doesn't settle which would break first.", "run_times": ["search of a film's placings with PET-MAD (138 atoms): 72 s on 16 vCPUs (AMD EPYC).", "r²SCAN+rVV10 relaxation of a slab, 5 runs (48 to 138 atoms): 64 to 516 s each on 16 vCPUs (AMD EPYC, Intel Xeon)."]}